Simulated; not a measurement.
{"formula": "BaCaAgBi", "space_group": "F-43m", "property": "effective masses", "method": {"name": "r²SCAN+rVV10 without spin–orbit coupling or phonons, as the bare bands' conductivity masses, averaged over each edge's carriers at 300 K", "program": "The DFT code and BoltzTraP2 26.3.1", "known_error": "In our tests against HSE06 with spin–orbit coupling, r²SCAN's mean masses were 8% off for the electrons of 12 semiconductors and 13% off for the holes of nine, which were mostly too light."}, "notes": ["The distance to the next band is the least at one k-point, among the states within 0.1 eV of the edge.", "Spin–orbit coupling on its heavy atoms can change the masses markedly.", "Coordinates of k are in the reciprocal axes of the conventional cell.", "The remaining notes are on the crystal's structure and ground state.", "The ground state's two gaps alone don't show whether spin–orbit coupling has inverted the bands."], "caution": "Some of these results are doubtful; see the notes after them.", "values": {"electron_mass_mₑ": 0.14, "electron_density_of_states_mass_mₑ": 0.97, "effective_density_of_conduction_states_at_300_K_per_cm3": 2.4e+19, "conduction_bottom_at": "near k = (0.4, 0.01, 0)", "distance_to_the_next_conduction_band_eV": 0.82, "hole_mass_mₑ": 0.27, "hole_density_of_states_mass_mₑ": 1.4, "effective_density_of_valence_states_at_300_K_per_cm3": 4.3e+19, "valence_top_at": "L", "distance_to_the_next_valence_band_eV": 1.6}, "structure": {"cell": {"a": 8.002}, "sites": [["Ba", "4a", 0, 0, 0], ["Ca", "4b", 0.5, 0.5, 0.5], ["Ag", "4c", 0.25, 0.25, 0.25], ["Bi", "4d", 0.75, 0.75, 0.75]], "relaxed_in": "r²SCAN+rVV10", "starting_structure": "a calculated one from the Alexandria database"}, "ground_state": {"method": "r²SCAN+rVV10", "program": "dft", "energy_above_hull_meV_per_atom": 130, "magnetic_order": "none"}, "notes_on_the_results": {"notes": ["Spin–orbit coupling may invert these bands, which would make these masses false.", "The remaining notes are on the crystal's structure and ground state.", "In r²SCAN+rVV10, a gap as narrow as this crystal's is often half the real one, or less."]}, "run_times": {"this_property": ["r²SCAN+rVV10 single point with band energies, 5 runs (4 atoms, 6×6×6 k-mesh): from 7 s (bands at 2 k-points) to 16 s (bands at 245 k-points) on 4 vCPUs (AMD EPYC), summing to 60 s.", "r²SCAN+rVV10 single point with band energies, 2 runs (4 atoms, 6×6×6 k-mesh, bands at 320 k-points): 9 to 10 s each on 16 vCPUs (AMD EPYC).", "BoltzTraP2, band interpolation and Boltzmann transport (4 atoms, 3 bands, 550 irreducible k-points): 21 s on 4 vCPUs (Intel Xeon).", "Together these used 10 vCPU-minutes."]}}